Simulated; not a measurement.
{"material": "amorphous Nb₀.₅Ti₀.₅O₁.₃₇N₀.₅₉ on GaN", "family": "amorphous insulators on GaN and silicon carbide", "design": {"channel": "GaN", "host": "Ti", "guest": "Nb", "share": 0.5, "nitrogen": 0.3}, "what": "one periodic stack of amorphous Nb₀.₅Ti₀.₅O₁.₃₇N₀.₅₉ and GaN(0001), with two interfaces", "formula": "Ga120Nb19Ti19H18N145O57", "method": "Quenched from the melt with the learned potential PET-MAD, and partly relaxed in r²SCAN with the channel's inner planes held. The barriers use this stack's line-up, HSE06 edges for the channel, and dielectric-dependent PBE0 edges for the vibrating glass. The channel is two mirrored halves, whose backs are capped with hydrogen and face each other across a gap.", "check_against_measurements": {"summary": "Barriers for holes were compared with 18 photoemission values from three groups, mostly of simple oxides on GaN. A change of insulator within one group's values was 0.63 eV off, against 1.03 eV for predicting no change, but among the metal oxides alone it was hardly better than predicting no change. Barriers for electrons failed the same check (1.6 eV off, no better than no change), and oxynitrides, the interface's own dipole and the other properties are unchecked.", "properties": {"barrier for holes": {"bar": "missed, with an error in a change of 0.63 eV, where 0.5 was allowed and predicting no change gives 1.03", "least_change_taken_as_resolved": "0.65 eV"}}, "failed": {"barrier for electrons": "an error in a change of 1.63 eV, against a bar of 0.50 and 1.60 for predicting no change"}}, "known_limit": "Against 12 measured cases on GaN and SiC, ten of this method's conduction edges were within about 0.8 eV, as often high as low. MgO's was about 3 eV too low, and that of an oxide of Al and Ti 1.5 eV too high. So a change in the barrier for electrons between insulators was no better than predicting none.", "caveats": ["By our own rule, a cell is partly crystallised if its cations' strongest Bragg peak is over half a perfect crystal's. Glassy ones have 0.15 to 0.4 of it, and some lie between.", "The hybrid's gaps of these glasses can miss those of real films by about 2 eV either way. Silica's is 9.9 eV against a measured 8.9 (Afanas'ev and Stesmans, 2000), and MgO's barriers on GaN are 2.3 eV for holes and 0.1 for electrons, against a measured 1.2 and 2.8 (Supardan and colleagues, 2019)."], "against_photoemission": "This very pair wasn't compared. In the check's TiO₂ on GaN, the insulator's conduction edge over the channel's valence edge is 0.53 eV above one group's measured value, and the barrier for holes is 0.34 eV above one group's measured value. Nitrogen moves the valence edge, and this design may miss by another amount.", "quench_ps": 13.8, "partly_crystallised": false, "strongest_bragg_peak_of_the_cations": 0.254, "barriers_ev": {"electrons": -0.089, "holes": -0.012}, "r2scan_gap_at_one_k_point_ev": 1.888, "largest_force_left_ev_angstrom": 0.041, "structure_from_learned_potential": {"lattice_angstrom": [[9.567, 5.524, 0.0], [-9.567, 5.524, 0.0], [0.0, 0.0, 46.083]], "sites_fractional": [["Ga", 0.0033, 0.5073, 0.6082], ["Ga", 0.1716, 0.8422, 0.6071], ["Ga", 0.0006, 0.0065, 0.6089], ["Ga", 0.1689, 0.3411, 0.6097], ["Ga", 0.3343, 0.6724, 0.6086], ["Ga", 0.335, 0.1773, 0.6075], ["Ga", 0.5009, 0.5074, 0.6082], ["Ga", 0.6685, 0.8406, 0.6092], ["Ga", 0.502, 0.007, 0.6086], ["Ga", 0.6671, 0.3376, 0.6086], ["Ga", 0.8383, 0.6722, 0.608], ["Ga", 0.8317, 0.1699, 0.6066], ["N", 0.1692, 0.6729, 0.594], ["N", 0.3379, 0.0111, 0.5949], ["N", 0.1653, 0.1735, 0.5949], ["N", 0.3336, 0.5056, 0.5945], ["N", 0.5012, 0.8387, 0.5949], ["N", 0.5036, 0.3427, 0.5946], ["N", 0.6707, 0.6736, 0.5959], ["N", 0.8336, 0.0031, 0.5944], ["N", 0.6654, 0.1716, 0.594], ["N", 0.8349, 0.5032, 0.595], ["N", 0.0034, 0.8416, 0.5946], ["N", 0.0009, 0.3378, 0.5957], ["Ga", 0.1673, 0.6673, 0.5521], ["Ga", 0.3344, 0.0016, 0.5523], ["Ga", 0.166, 0.1675, 0.5526], ["Ga", 0.3331, 0.5004, 0.5524], ["Ga", 0.5003, 0.8339, 0.5526], ["Ga", 0.5008, 0.3348, 0.5523], ["Ga", 0.6673, 0.6678, 0.5528], ["Ga", 0.8333, 0.9998, 0.5523], ["Ga", 0.6659, 0.1671, 0.552], ["Ga", 0.8335, 0.5, 0.5524], ["Ga", 0.0005, 0.8347, 0.5523], ["Ga", 0.0007, 0.3341, 0.5527], ["N", 0.0, 0.5, 0.5386], ["N", 0.1667, 0.8333, 0.5386], ["N", 0.0, 0.0, 0.5386], ["N", 0.1667, 0.3333, 0.5386], ["N", 0.3333, 0.6667, 0.5386], ["N", 0.3333, 0.1667, 0.5386], ["N", 0.5, 0.5, 0.5386], ["N", 0.6667, 0.8333, 0.5386], ["N", 0.5, 0.0, 0.5386], ["N", 0.6667, 0.3333, 0.5386], ["N", 0.8333, 0.6667, 0.5386], ["N", 0.8333, 0.1667, 0.5386], ["Ga", 0.0, 0.5, 0.4961], ["Ga", 0.1667, 0.8333, 0.4961], ["Ga", 0.0, 0.0, 0.4961], ["Ga", 0.1667, 0.3333, 0.4961], ["Ga", 0.3333, 0.6667, 0.4961], ["Ga", 0.3333, 0.1667, 0.4961], ["Ga", 0.5, 0.5, 0.4961], ["Ga", 0.6667, 0.8333, 0.4961], ["Ga", 0.5, 0.0, 0.4961], ["Ga", 0.6667, 0.3333, 0.4961], ["Ga", 0.8333, 0.6667, 0.4961], ["Ga", 0.8333, 0.1667, 0.4961], ["N", 0.1667, 0.6667, 0.4822], ["N", 0.3333, 1.0, 0.4822], ["N", 0.1667, 0.1667, 0.4822], ["N", 0.3333, 0.5, 0.4822], ["N", 0.5, 0.8333, 0.4822], ["N", 0.5, 0.3333, 0.4822], ["N", 0.6667, 0.6667, 0.4822], ["N", 0.8333, 1.0, 0.4822], ["N", 0.6667, 0.1667, 0.4822], ["N", 0.8333, 0.5, 0.4822], ["N", 0.0, 0.8333, 0.4822], ["N", 1.0, 0.3333, 0.4822], ["Ga", 0.1667, 0.6667, 0.4398], ["Ga", 0.3333, 1.0, 0.4398], ["Ga", 0.1667, 0.1667, 0.4398], ["Ga", 0.3333, 0.5, 0.4398], ["Ga", 0.5, 0.8333, 0.4398], ["Ga", 0.5, 0.3333, 0.4398], ["Ga", 0.6667, 0.6667, 0.4398], ["Ga", 0.8333, 1.0, 0.4398], ["Ga", 0.6667, 0.1667, 0.4398], ["Ga", 0.8333, 0.5, 0.4398], ["Ga", 0.0, 0.8333, 0.4398], ["Ga", 1.0, 0.3333, 0.4398], ["N", 0.0, 0.5, 0.4259], ["N", 0.1667, 0.8333, 0.4259], ["N", 0.0, 0.0, 0.4259], ["N", 0.1667, 0.3333, 0.4259], ["N", 0.3333, 0.6667, 0.4259], ["N", 0.3333, 0.1667, 0.4259], ["N", 0.5, 0.5, 0.4259], ["N", 0.6667, 0.8333, 0.4259], ["N", 0.5, 0.0, 0.4259], ["N", 0.6667, 0.3333, 0.4259], ["N", 0.8333, 0.6667, 0.4259], ["N", 0.8333, 0.1667, 0.4259], ["Ga", 0.0, 0.5, 0.3834], ["Ga", 0.1667, 0.8333, 0.3834], ["Ga", 0.0, 0.0, 0.3834], ["Ga", 0.1667, 0.3333, 0.3834], ["Ga", 0.3333, 0.6667, 0.3834], ["Ga", 0.3333, 0.1667, 0.3834], ["Ga", 0.5, 0.5, 0.3834], ["Ga", 0.6667, 0.8333, 0.3834], ["Ga", 0.5, 0.0, 0.3834], ["Ga", 0.6667, 0.3333, 0.3834], ["Ga", 0.8333, 0.6667, 0.3834], ["Ga", 0.8333, 0.1667, 0.3834], ["N", 0.1667, 0.6667, 0.3695], ["N", 0.3333, 1.0, 0.3695], ["N", 0.1667, 0.1667, 0.3695], ["N", 0.3333, 0.5, 0.3695], ["N", 0.5, 0.8333, 0.3695], ["N", 0.5, 0.3333, 0.3695], ["N", 0.6667, 0.6667, 0.3695], ["N", 0.8333, 1.0, 0.3695], ["N", 0.6667, 0.1667, 0.3695], ["N", 0.8333, 0.5, 0.3695], ["N", 0.0, 0.8333, 0.3695], ["N", 1.0, 0.3333, 0.3695], ["H", 0.3333, 1.0, 0.3474], ["H", 0.1667, 0.1667, 0.3474], ["H", 0.3333, 0.5, 0.3474], ["H", 0.5, 0.8333, 0.3474], ["H", 0.6667, 0.6667, 0.3474], ["H", 0.6667, 0.1667, 0.3474], ["H", 0.8333, 0.5, 0.3474], ["H", 0.0, 0.8333, 0.3474], ["H", 1.0, 0.3333, 0.3474], ["Ga", 0.0002, 0.4954, 0.0011], ["Ga", 0.1673, 0.8295, 0.0012], ["Ga", 0.0062, 0.9989, 0.0002], ["Ga", 0.1651, 0.3295, 0.9992], ["Ga", 0.3328, 0.6646, 0.999], ["Ga", 0.3363, 0.1701, 0.002], ["Ga", 0.5065, 0.5058, 0.9997], ["Ga", 0.6705, 0.8363, 0.9983], ["Ga", 0.5049, 0.0006, 0.0035], ["Ga", 0.6683, 0.3334, 0.001], ["Ga", 0.8392, 0.6703, 0.9978], ["Ga", 0.8356, 0.166, 0.0013], ["N", 0.1671, 0.6628, 0.0147], ["N", 0.3347, 0.999, 0.0142], ["N", 0.1686, 0.1668, 0.0151], ["N", 0.3338, 0.4979, 0.0125], ["N", 0.5018, 0.8299, 0.0133], ["N", 0.5038, 0.3385, 0.0146], ["N", 0.6737, 0.6727, 0.0138], ["N", 0.8374, 0.9991, 0.0132], ["N", 0.6716, 0.1691, 0.0156], ["N", 0.8354, 0.5017, 0.0129], ["N", 0.0026, 0.8322, 0.0146], ["N", 0.0011, 0.3312, 0.0148], ["Ga", 0.167, 0.6661, 0.0566], ["Ga", 0.3328, 0.9996, 0.0567], ["Ga", 0.1664, 0.1667, 0.0567], ["Ga", 0.3333, 0.4993, 0.0555], ["Ga", 0.5004, 0.8317, 0.0562], ["Ga", 0.5007, 0.3347, 0.0566], ["Ga", 0.6682, 0.668, 0.0558], ["Ga", 0.8337, 0.9992, 0.056], ["Ga", 0.6681, 0.1679, 0.0573], ["Ga", 0.8338, 0.5012, 0.0559], ["Ga", 0.9998, 0.8328, 0.0564], ["Ga", 0.0005, 0.3331, 0.0567], ["N", 0.0, 0.5, 0.0702], ["N", 0.1667, 0.8333, 0.0702], ["N", 0.0, 0.0, 0.0702], ["N", 0.1667, 0.3333, 0.0702], ["N", 0.3333, 0.6667, 0.0702], ["N", 0.3333, 0.1667, 0.0702], ["N", 0.5, 0.5, 0.0702], ["N", 0.6667, 0.8333, 0.0702], ["N", 0.5, 0.0, 0.0702], ["N", 0.6667, 0.3333, 0.0702], ["N", 0.8333, 0.6667, 0.0702], ["N", 0.8333, 0.1667, 0.0702], ["Ga", 0.0, 0.5, 0.1127], ["Ga", 0.1667, 0.8333, 0.1127], ["Ga", 0.0, 0.0, 0.1127], ["Ga", 0.1667, 0.3333, 0.1127], ["Ga", 0.3333, 0.6667, 0.1127], ["Ga", 0.3333, 0.1667, 0.1127], ["Ga", 0.5, 0.5, 0.1127], ["Ga", 0.6667, 0.8333, 0.1127], ["Ga", 0.5, 0.0, 0.1127], ["Ga", 0.6667, 0.3333, 0.1127], ["Ga", 0.8333, 0.6667, 0.1127], ["Ga", 0.8333, 0.1667, 0.1127], ["N", 0.1667, 0.6667, 0.1266], ["N", 0.3333, 1.0, 0.1266], ["N", 0.1667, 0.1667, 0.1266], ["N", 0.3333, 0.5, 0.1266], ["N", 0.5, 0.8333, 0.1266], ["N", 0.5, 0.3333, 0.1266], ["N", 0.6667, 0.6667, 0.1266], ["N", 0.8333, 1.0, 0.1266], ["N", 0.6667, 0.1667, 0.1266], ["N", 0.8333, 0.5, 0.1266], ["N", 0.0, 0.8333, 0.1266], ["N", 1.0, 0.3333, 0.1266], ["Ga", 0.1667, 0.6667, 0.1691], ["Ga", 0.3333, 1.0, 0.1691], ["Ga", 0.1667, 0.1667, 0.1691], ["Ga", 0.3333, 0.5, 0.1691], ["Ga", 0.5, 0.8333, 0.1691], ["Ga", 0.5, 0.3333, 0.1691], ["Ga", 0.6667, 0.6667, 0.1691], ["Ga", 0.8333, 1.0, 0.1691], ["Ga", 0.6667, 0.1667, 0.1691], ["Ga", 0.8333, 0.5, 0.1691], ["Ga", 0.0, 0.8333, 0.1691], ["Ga", 1.0, 0.3333, 0.1691], ["N", 0.0, 0.5, 0.183], ["N", 0.1667, 0.8333, 0.183], ["N", 0.0, 0.0, 0.183], ["N", 0.1667, 0.3333, 0.183], ["N", 0.3333, 0.6667, 0.183], ["N", 0.3333, 0.1667, 0.183], ["N", 0.5, 0.5, 0.183], ["N", 0.6667, 0.8333, 0.183], ["N", 0.5, 0.0, 0.183], ["N", 0.6667, 0.3333, 0.183], ["N", 0.8333, 0.6667, 0.183], ["N", 0.8333, 0.1667, 0.183], ["Ga", 0.0, 0.5, 0.2254], ["Ga", 0.1667, 0.8333, 0.2254], ["Ga", 0.0, 0.0, 0.2254], ["Ga", 0.1667, 0.3333, 0.2254], ["Ga", 0.3333, 0.6667, 0.2254], ["Ga", 0.3333, 0.1667, 0.2254], ["Ga", 0.5, 0.5, 0.2254], ["Ga", 0.6667, 0.8333, 0.2254], ["Ga", 0.5, 0.0, 0.2254], ["Ga", 0.6667, 0.3333, 0.2254], ["Ga", 0.8333, 0.6667, 0.2254], ["Ga", 0.8333, 0.1667, 0.2254], ["N", 0.1667, 0.6667, 0.2393], ["N", 0.3333, 1.0, 0.2393], ["N", 0.1667, 0.1667, 0.2393], ["N", 0.3333, 0.5, 0.2393], ["N", 0.5, 0.8333, 0.2393], ["N", 0.5, 0.3333, 0.2393], ["N", 0.6667, 0.6667, 0.2393], ["N", 0.8333, 1.0, 0.2393], ["N", 0.6667, 0.1667, 0.2393], ["N", 0.8333, 0.5, 0.2393], ["N", 0.0, 0.8333, 0.2393], ["N", 1.0, 0.3333, 0.2393], ["H", 0.3333, 1.0, 0.2615], ["H", 0.1667, 0.1667, 0.2615], ["H", 0.3333, 0.5, 0.2615], ["H", 0.5, 0.8333, 0.2615], ["H", 0.6667, 0.6667, 0.2615], ["H", 0.6667, 0.1667, 0.2615], ["H", 0.8333, 0.5, 0.2615], ["H", 0.0, 0.8333, 0.2615], ["H", 1.0, 0.3333, 0.2615], ["O", 0.5199, 0.0383, 0.9141], ["Ti", 0.0036, 0.035, 0.6863], ["Ti", 0.9454, 0.8027, 0.763], ["Ti", 0.5229, 0.8556, 0.8635], ["Ti", 0.6235, 0.3161, 0.6856], ["O", 0.4977, 0.995, 0.6498], ["O", 0.8274, 0.1576, 0.9607], ["N", 0.8511, 0.6995, 0.9565], ["O", 0.0861, 0.7014, 0.9111], ["O", 0.7326, 0.1701, 0.7524], ["O", 0.1872, 0.3816, 0.6505], ["Nb", 0.8727, 0.226, 0.72], ["O", 0.9987, 0.7002, 0.7907], ["O", 0.688, 0.1507, 0.8078], ["Ti", 0.6584, 0.5408, 0.7228], ["Nb", 0.1895, 0.9649, 0.7274], ["Nb", 0.8713, 0.9898, 0.8913], ["O", 0.4489, 0.8556, 0.8181], ["O", 0.6517, 0.8487, 0.65], ["Ti", 0.6351, 0.19, 0.8861], ["O", 0.7896, 0.4117, 0.8114], ["N", 0.7842, 0.1872, 0.9084], ["O", 0.6407, 0.3074, 0.9615], ["N", 0.1249, 0.4648, 0.9104], ["N", 0.4667, 0.4153, 0.849], ["Nb", 0.3431, 0.8325, 0.6726], ["N", 0.3427, 0.5505, 0.7969], ["O", 0.3046, 0.6634, 0.9594], ["N", 0.124, 0.2819, 0.9591], ["O", 0.5085, 0.5051, 0.7477], ["N", 0.0296, 0.1748, 0.9071], ["Ti", 0.9885, 0.298, 0.9346], ["N", 0.05, 0.8897, 0.6926], ["Nb", 0.4024, 0.3024, 0.7634], ["N", 0.1674, 0.4376, 0.8528], ["N", 0.3387, 0.687, 0.6505], ["O", 0.7864, 0.1404, 0.6453], ["O", 0.5706, 0.049, 0.8584], ["O", 0.0336, 0.5293, 0.6483], ["O", 0.1665, 0.6876, 0.6922], ["Nb", 0.6671, 0.0275, 0.9339], ["O", 0.5051, 0.3318, 0.7989], ["Ti", 0.1492, 0.5041, 0.6727], ["Nb", 0.04, 0.8275, 0.9309], ["Nb", 0.3447, 0.5508, 0.7415], ["N", 0.2415, 0.1149, 0.7572], ["O", 0.6654, 0.9088, 0.8982], ["N", 0.6353, 0.5861, 0.9029], ["O", 0.6111, 0.7797, 0.8392], ["Ti", 0.1474, 0.6128, 0.9401], ["N", 0.884, 0.8533, 0.9102], ["O", 0.9795, 0.1851, 0.7427], ["O", 0.0084, 0.3747, 0.6973], ["Ti", 0.4999, 0.0427, 0.813], ["O", 0.173, 0.1869, 0.694], ["O", 0.1913, 0.1941, 0.8605], ["O", 0.8792, 0.6827, 0.6471], ["Nb", 0.0337, 0.7354, 0.6707], ["O", 0.3309, 0.2292, 0.6455], ["O", 0.3215, 0.3335, 0.9081], ["O", 0.3747, 0.0919, 0.8292], ["O", 0.1693, 0.0005, 0.9151], ["Nb", 0.1864, 0.1656, 0.9394], ["Ti", 0.6732, 0.0188, 0.6699], ["Nb", 0.8484, 0.2914, 0.7877], ["Ti", 0.1766, 0.3262, 0.8859], ["O", 0.7594, 0.4759, 0.7], ["N", 0.1938, 0.8469, 0.6481], ["O", 0.2002, 0.5928, 0.7472], ["O", 0.9956, 0.9645, 0.7405], ["O", 0.9113, 0.4156, 0.7498], ["N", 0.1026, 0.7925, 0.7451], ["O", 0.0043, 0.4677, 0.9604], ["Ti", 0.5376, 0.1144, 0.7387], ["O", 0.4874, 0.5369, 0.648], ["N", 0.7944, 0.638, 0.8325], ["N", 0.3415, 0.5406, 0.6986], ["N", 0.224, 0.2539, 0.8009], ["O", 0.4638, 0.0351, 0.7739], ["O", 0.677, 0.861, 0.956], ["Ti", 0.494, 0.1659, 0.9452], ["O", 0.4868, 0.3698, 0.6918], ["O", 0.3681, 0.994, 0.7126], ["N", 0.0422, 0.4934, 0.7987], ["N", 0.5358, 0.2765, 0.7388], ["Nb", 0.3253, 0.2329, 0.8323], ["N", 0.9532, 0.9353, 0.7955], ["Ti", 0.3217, 0.3315, 0.6731], ["O", 0.8378, 0.0613, 0.6961], ["Nb", 0.0581, 0.1118, 0.7749], ["O", 0.5124, 0.2453, 0.9088], ["O", 0.0472, 0.9949, 0.9609], ["O", 0.4806, 0.7446, 0.7565], ["Nb", 0.695, 0.6945, 0.9381], ["O", 0.1401, 0.7873, 0.9618], ["Nb", 0.509, 0.674, 0.6758], ["Ti", 0.645, 0.4377, 0.8314], ["O", 0.5482, 0.5635, 0.9615], ["N", 0.6651, 0.3649, 0.8662], ["O", 0.6747, 0.7396, 0.79], ["Nb", 0.1569, 0.4078, 0.8121], ["O", 0.6665, 0.1652, 0.6991], ["N", 0.977, 0.2294, 0.7968], ["O", 0.8808, 0.9575, 0.8525], ["O", 0.6516, 0.325, 0.6482], ["Nb", 0.5255, 0.4104, 0.8891], ["Ti", 0.171, 0.5928, 0.8761], ["Nb", 0.4943, 0.7274, 0.7968], ["O", 0.7999, 0.6497, 0.7466], ["Nb", 0.7931, 0.804, 0.8233], ["O", 0.9901, 0.0253, 0.6485], ["Ti", 0.9458, 0.5875, 0.8224], ["Ti", 0.049, 0.5891, 0.7624], ["N", 0.3556, 0.7318, 0.8762], ["O", 0.5324, 0.026, 0.964], ["O", 0.6463, 0.6701, 0.6998], ["O", 0.5109, 0.8492, 0.693], ["O", 0.2561, 0.3607, 0.7495], ["O", 0.0573, 0.6302, 0.8527], ["N", 0.3437, 0.1803, 0.9607]]}, "structure_after_r2scan": {"lattice_angstrom": [[9.567, 5.524, 0.0], [-9.567, 5.524, 0.0], [0.0, 0.0, 46.083]], "sites_fractional": [["Ga", 0.0031, 0.5034, 0.6086], ["Ga", 0.1718, 0.8384, 0.6077], ["Ga", 0.0012, 0.0034, 0.6081], ["Ga", 0.1695, 0.3379, 0.6095], ["Ga", 0.3345, 0.6692, 0.6096], ["Ga", 0.3353, 0.1738, 0.6077], ["Ga", 0.5008, 0.5039, 0.6081], ["Ga", 0.6685, 0.8366, 0.6087], ["Ga", 0.5021, 0.003, 0.6087], ["Ga", 0.6662, 0.3333, 0.6093], ["Ga", 0.8388, 0.6687, 0.6083], ["Ga", 0.8317, 0.1667, 0.6067], ["N", 0.1691, 0.6694, 0.5943], ["N", 0.3378, 0.0076, 0.595], ["N", 0.1665, 0.1712, 0.5947], ["N", 0.334, 0.5033, 0.5945], ["N", 0.501, 0.8354, 0.5948], ["N", 0.5038, 0.3396, 0.5946], ["N", 0.6714, 0.6701, 0.5957], ["N", 0.8341, 0.0003, 0.5942], ["N", 0.6652, 0.1685, 0.5941], ["N", 0.8343, 0.499, 0.5953], ["N", 0.0041, 0.8379, 0.5946], ["N", 0.0012, 0.3347, 0.5956], ["Ga", 0.1674, 0.6669, 0.5524], ["Ga", 0.3343, 0.0012, 0.5525], ["Ga", 0.1664, 0.1676, 0.5525], ["Ga", 0.3331, 0.5006, 0.5525], ["Ga", 0.4998, 0.8333, 0.5527], ["Ga", 0.501, 0.3345, 0.5525], ["Ga", 0.6674, 0.6673, 0.5528], ["Ga", 0.8332, 0.9995, 0.5522], ["Ga", 0.6658, 0.1668, 0.5522], ["Ga", 0.8333, 0.4993, 0.5528], ["Ga", 0.0007, 0.8341, 0.5524], ["Ga", 0.0008, 0.3338, 0.5528], ["N", 0.0, 0.5, 0.5386], ["N", 0.1667, 0.8333, 0.5386], ["N", 0.0, 0.0, 0.5386], ["N", 0.1667, 0.3333, 0.5386], ["N", 0.3333, 0.6667, 0.5386], ["N", 0.3333, 0.1667, 0.5386], ["N", 0.5, 0.5, 0.5386], ["N", 0.6667, 0.8333, 0.5386], ["N", 0.5, 0.0, 0.5386], ["N", 0.6667, 0.3333, 0.5386], ["N", 0.8333, 0.6667, 0.5386], ["N", 0.8333, 0.1667, 0.5386], ["Ga", 0.0, 0.5, 0.4961], ["Ga", 0.1667, 0.8333, 0.4961], ["Ga", 0.0, 0.0, 0.4961], ["Ga", 0.1667, 0.3333, 0.4961], ["Ga", 0.3333, 0.6667, 0.4961], ["Ga", 0.3333, 0.1667, 0.4961], ["Ga", 0.5, 0.5, 0.4961], ["Ga", 0.6667, 0.8333, 0.4961], ["Ga", 0.5, 0.0, 0.4961], ["Ga", 0.6667, 0.3333, 0.4961], ["Ga", 0.8333, 0.6667, 0.4961], ["Ga", 0.8333, 0.1667, 0.4961], ["N", 0.1667, 0.6667, 0.4822], ["N", 0.3333, 1.0, 0.4822], ["N", 0.1667, 0.1667, 0.4822], ["N", 0.3333, 0.5, 0.4822], ["N", 0.5, 0.8333, 0.4822], ["N", 0.5, 0.3333, 0.4822], ["N", 0.6667, 0.6667, 0.4822], ["N", 0.8333, 1.0, 0.4822], ["N", 0.6667, 0.1667, 0.4822], ["N", 0.8333, 0.5, 0.4822], ["N", 0.0, 0.8333, 0.4822], ["N", 1.0, 0.3333, 0.4822], ["Ga", 0.1667, 0.6667, 0.4398], ["Ga", 0.3333, 1.0, 0.4398], ["Ga", 0.1667, 0.1667, 0.4398], ["Ga", 0.3333, 0.5, 0.4398], ["Ga", 0.5, 0.8333, 0.4398], ["Ga", 0.5, 0.3333, 0.4398], ["Ga", 0.6667, 0.6667, 0.4398], ["Ga", 0.8333, 1.0, 0.4398], ["Ga", 0.6667, 0.1667, 0.4398], ["Ga", 0.8333, 0.5, 0.4398], ["Ga", 0.0, 0.8333, 0.4398], ["Ga", 1.0, 0.3333, 0.4398], ["N", 0.0, 0.5, 0.4259], ["N", 0.1667, 0.8333, 0.4259], ["N", 0.0, 0.0, 0.4259], ["N", 0.1667, 0.3333, 0.4259], ["N", 0.3333, 0.6667, 0.4259], ["N", 0.3333, 0.1667, 0.4259], ["N", 0.5, 0.5, 0.4259], ["N", 0.6667, 0.8333, 0.4259], ["N", 0.5, 0.0, 0.4259], ["N", 0.6667, 0.3333, 0.4259], ["N", 0.8333, 0.6667, 0.4259], ["N", 0.8333, 0.1667, 0.4259], ["Ga", 0.0, 0.5, 0.3834], ["Ga", 0.1667, 0.8333, 0.3834], ["Ga", 0.0, 0.0, 0.3834], ["Ga", 0.1667, 0.3333, 0.3834], ["Ga", 0.3333, 0.6667, 0.3834], ["Ga", 0.3333, 0.1667, 0.3834], ["Ga", 0.5, 0.5, 0.3834], ["Ga", 0.6667, 0.8333, 0.3834], ["Ga", 0.5, 0.0, 0.3834], ["Ga", 0.6667, 0.3333, 0.3834], ["Ga", 0.8333, 0.6667, 0.3834], ["Ga", 0.8333, 0.1667, 0.3834], ["N", 0.1667, 0.6667, 0.3695], ["N", 0.3333, 1.0, 0.3695], ["N", 0.1667, 0.1667, 0.3695], ["N", 0.3333, 0.5, 0.3695], ["N", 0.5, 0.8333, 0.3695], ["N", 0.5, 0.3333, 0.3695], ["N", 0.6667, 0.6667, 0.3695], ["N", 0.8333, 1.0, 0.3695], ["N", 0.6667, 0.1667, 0.3695], ["N", 0.8333, 0.5, 0.3695], ["N", 0.0, 0.8333, 0.3695], ["N", 1.0, 0.3333, 0.3695], ["H", 0.3333, 1.0, 0.3474], ["H", 0.1667, 0.1667, 0.3474], ["H", 0.3333, 0.5, 0.3474], ["H", 0.5, 0.8333, 0.3474], ["H", 0.6667, 0.6667, 0.3474], ["H", 0.6667, 0.1667, 0.3474], ["H", 0.8333, 0.5, 0.3474], ["H", 0.0, 0.8333, 0.3474], ["H", 1.0, 0.3333, 0.3474], ["Ga", 0.9966, 0.4931, 0.001], ["Ga", 0.1621, 0.8261, 0.001], ["Ga", 0.0022, 0.9956, 0.0012], ["Ga", 0.1607, 0.326, 0.9979], ["Ga", 0.3267, 0.6615, 0.9982], ["Ga", 0.3339, 0.1669, 0.0014], ["Ga", 0.5013, 0.5026, 0.9993], ["Ga", 0.6651, 0.8311, 0.9992], ["Ga", 0.5007, 0.9966, 0.004], ["Ga", 0.6649, 0.3301, 0.0011], ["Ga", 0.8336, 0.6663, 0.9983], ["Ga", 0.8311, 0.163, 0.0001], ["N", 0.1632, 0.6604, 0.0148], ["N", 0.3308, 0.9958, 0.0141], ["N", 0.1665, 0.1651, 0.0147], ["N", 0.3291, 0.4951, 0.012], ["N", 0.4966, 0.8254, 0.0136], ["N", 0.5006, 0.3361, 0.0142], ["N", 0.6683, 0.6682, 0.0139], ["N", 0.8332, 0.9965, 0.0131], ["N", 0.6684, 0.1656, 0.0156], ["N", 0.8316, 0.4985, 0.0131], ["N", 0.9979, 0.8285, 0.0149], ["N", 0.9973, 0.3273, 0.0141], ["Ga", 0.1666, 0.6658, 0.0564], ["Ga", 0.3321, 0.9993, 0.0566], ["Ga", 0.1666, 0.1672, 0.0565], ["Ga", 0.3324, 0.499, 0.0551], ["Ga", 0.4993, 0.8308, 0.0563], ["Ga", 0.5002, 0.3345, 0.0563], ["Ga", 0.6674, 0.6671, 0.0559], ["Ga", 0.8332, 0.9994, 0.0559], ["Ga", 0.668, 0.1675, 0.0571], ["Ga", 0.8334, 0.5007, 0.0559], ["Ga", 0.9992, 0.8323, 0.0565], ["Ga", 0.0001, 0.3325, 0.0562], ["N", 0.0, 0.5, 0.0702], ["N", 0.1667, 0.8333, 0.0702], ["N", 0.0, 0.0, 0.0702], ["N", 0.1667, 0.3333, 0.0702], ["N", 0.3333, 0.6667, 0.0702], ["N", 0.3333, 0.1667, 0.0702], ["N", 0.5, 0.5, 0.0702], ["N", 0.6667, 0.8333, 0.0702], ["N", 0.5, 0.0, 0.0702], ["N", 0.6667, 0.3333, 0.0702], ["N", 0.8333, 0.6667, 0.0702], ["N", 0.8333, 0.1667, 0.0702], ["Ga", 0.0, 0.5, 0.1127], ["Ga", 0.1667, 0.8333, 0.1127], ["Ga", 0.0, 0.0, 0.1127], ["Ga", 0.1667, 0.3333, 0.1127], ["Ga", 0.3333, 0.6667, 0.1127], ["Ga", 0.3333, 0.1667, 0.1127], ["Ga", 0.5, 0.5, 0.1127], ["Ga", 0.6667, 0.8333, 0.1127], ["Ga", 0.5, 0.0, 0.1127], ["Ga", 0.6667, 0.3333, 0.1127], ["Ga", 0.8333, 0.6667, 0.1127], ["Ga", 0.8333, 0.1667, 0.1127], ["N", 0.1667, 0.6667, 0.1266], ["N", 0.3333, 1.0, 0.1266], ["N", 0.1667, 0.1667, 0.1266], ["N", 0.3333, 0.5, 0.1266], ["N", 0.5, 0.8333, 0.1266], ["N", 0.5, 0.3333, 0.1266], ["N", 0.6667, 0.6667, 0.1266], ["N", 0.8333, 1.0, 0.1266], ["N", 0.6667, 0.1667, 0.1266], ["N", 0.8333, 0.5, 0.1266], ["N", 0.0, 0.8333, 0.1266], ["N", 1.0, 0.3333, 0.1266], ["Ga", 0.1667, 0.6667, 0.1691], ["Ga", 0.3333, 1.0, 0.1691], ["Ga", 0.1667, 0.1667, 0.1691], ["Ga", 0.3333, 0.5, 0.1691], ["Ga", 0.5, 0.8333, 0.1691], ["Ga", 0.5, 0.3333, 0.1691], ["Ga", 0.6667, 0.6667, 0.1691], ["Ga", 0.8333, 1.0, 0.1691], ["Ga", 0.6667, 0.1667, 0.1691], ["Ga", 0.8333, 0.5, 0.1691], ["Ga", 0.0, 0.8333, 0.1691], ["Ga", 1.0, 0.3333, 0.1691], ["N", 0.0, 0.5, 0.183], ["N", 0.1667, 0.8333, 0.183], ["N", 0.0, 0.0, 0.183], ["N", 0.1667, 0.3333, 0.183], ["N", 0.3333, 0.6667, 0.183], ["N", 0.3333, 0.1667, 0.183], ["N", 0.5, 0.5, 0.183], ["N", 0.6667, 0.8333, 0.183], ["N", 0.5, 0.0, 0.183], ["N", 0.6667, 0.3333, 0.183], ["N", 0.8333, 0.6667, 0.183], ["N", 0.8333, 0.1667, 0.183], ["Ga", 0.0, 0.5, 0.2254], ["Ga", 0.1667, 0.8333, 0.2254], ["Ga", 0.0, 0.0, 0.2254], ["Ga", 0.1667, 0.3333, 0.2254], ["Ga", 0.3333, 0.6667, 0.2254], ["Ga", 0.3333, 0.1667, 0.2254], ["Ga", 0.5, 0.5, 0.2254], ["Ga", 0.6667, 0.8333, 0.2254], ["Ga", 0.5, 0.0, 0.2254], ["Ga", 0.6667, 0.3333, 0.2254], ["Ga", 0.8333, 0.6667, 0.2254], ["Ga", 0.8333, 0.1667, 0.2254], ["N", 0.1667, 0.6667, 0.2393], ["N", 0.3333, 1.0, 0.2393], ["N", 0.1667, 0.1667, 0.2393], ["N", 0.3333, 0.5, 0.2393], ["N", 0.5, 0.8333, 0.2393], ["N", 0.5, 0.3333, 0.2393], ["N", 0.6667, 0.6667, 0.2393], ["N", 0.8333, 1.0, 0.2393], ["N", 0.6667, 0.1667, 0.2393], ["N", 0.8333, 0.5, 0.2393], ["N", 0.0, 0.8333, 0.2393], ["N", 1.0, 0.3333, 0.2393], ["H", 0.3333, 1.0, 0.2615], ["H", 0.1667, 0.1667, 0.2615], ["H", 0.3333, 0.5, 0.2615], ["H", 0.5, 0.8333, 0.2615], ["H", 0.6667, 0.6667, 0.2615], ["H", 0.6667, 0.1667, 0.2615], ["H", 0.8333, 0.5, 0.2615], ["H", 0.0, 0.8333, 0.2615], ["H", 1.0, 0.3333, 0.2615], ["O", 0.5187, 0.0226, 0.9143], ["Ti", 0.0083, 0.0232, 0.6854], ["Ti", 0.9406, 0.7723, 0.765], ["Ti", 0.5153, 0.819, 0.8644], ["Ti", 0.6211, 0.3006, 0.6865], ["O", 0.4968, 0.9823, 0.6495], ["O", 0.8168, 0.1457, 0.9595], ["N", 0.834, 0.6864, 0.9572], ["O", 0.0552, 0.6919, 0.9124], ["O", 0.7312, 0.1416, 0.7514], ["O", 0.1885, 0.371, 0.6501], ["Nb", 0.878, 0.2103, 0.7193], ["O", 0.9949, 0.668, 0.7915], ["O", 0.6831, 0.1192, 0.8073], ["Ti", 0.6585, 0.5371, 0.7202], ["Nb", 0.183, 0.9334, 0.7284], ["Nb", 0.8547, 0.983, 0.8911], ["O", 0.4424, 0.8201, 0.8162], ["O", 0.6533, 0.8383, 0.6491], ["Ti", 0.6312, 0.1558, 0.8843], ["O", 0.7816, 0.3827, 0.8088], ["N", 0.7831, 0.1414, 0.9047], ["O", 0.639, 0.2955, 0.9619], ["N", 0.103, 0.4578, 0.911], ["N", 0.4541, 0.3748, 0.8477], ["Nb", 0.3454, 0.8306, 0.6732], ["N", 0.3381, 0.517, 0.7965], ["O", 0.2889, 0.6558, 0.959], ["N", 0.1202, 0.2746, 0.9576], ["O", 0.5132, 0.4794, 0.7465], ["N", 0.0325, 0.162, 0.9054], ["Ti", 0.9887, 0.2859, 0.9312], ["N", 0.0508, 0.8752, 0.6933], ["Nb", 0.4015, 0.2702, 0.7604], ["N", 0.1622, 0.391, 0.8523], ["N", 0.3387, 0.6738, 0.6514], ["O", 0.789, 0.1314, 0.6451], ["O", 0.5588, 0.012, 0.8578], ["O", 0.0326, 0.5197, 0.6486], ["O", 0.1672, 0.6738, 0.6921], ["Nb", 0.6581, 0.0024, 0.9356], ["O", 0.4968, 0.2973, 0.7968], ["Ti", 0.153, 0.4963, 0.6725], ["Nb", 0.0217, 0.8192, 0.9318], ["Nb", 0.345, 0.5255, 0.7415], ["N", 0.2365, 0.083, 0.7581], ["O", 0.641, 0.8718, 0.8993], ["N", 0.6317, 0.561, 0.902], ["O", 0.5972, 0.7367, 0.8392], ["Ti", 0.1291, 0.6065, 0.94], ["N", 0.867, 0.8517, 0.9128], ["O", 0.9816, 0.1643, 0.7419], ["O", 0.0138, 0.3603, 0.6973], ["Ti", 0.4945, 0.0057, 0.8104], ["O", 0.1744, 0.1772, 0.6934], ["O", 0.1871, 0.1333, 0.8586], ["O", 0.882, 0.6728, 0.647], ["Nb", 0.0338, 0.7206, 0.6709], ["O", 0.3331, 0.2166, 0.646], ["O", 0.324, 0.3082, 0.9063], ["O", 0.3671, 0.0521, 0.8251], ["O", 0.156, 0.9914, 0.9152], ["Nb", 0.1819, 0.1516, 0.94], ["Ti", 0.6793, 0.0045, 0.6694], ["Nb", 0.8417, 0.26, 0.7868], ["Ti", 0.1823, 0.2671, 0.8801], ["O", 0.7577, 0.4606, 0.7003], ["N", 0.1964, 0.8376, 0.6484], ["O", 0.1973, 0.5616, 0.7475], ["O", 0.9918, 0.934, 0.7424], ["O", 0.908, 0.3875, 0.749], ["N", 0.0985, 0.762, 0.7459], ["O", 0.9929, 0.464, 0.9608], ["Ti", 0.538, 0.0781, 0.736], ["O", 0.488, 0.5249, 0.6479], ["N", 0.7893, 0.6061, 0.8332], ["N", 0.3416, 0.5229, 0.6984], ["N", 0.2128, 0.2238, 0.8007], ["O", 0.4631, 0.9973, 0.771], ["O", 0.6618, 0.8453, 0.9573], ["Ti", 0.4955, 0.1547, 0.9451], ["O", 0.4905, 0.3633, 0.6922], ["O", 0.3585, 0.956, 0.7102], ["N", 0.0361, 0.4606, 0.7987], ["N", 0.5232, 0.2326, 0.7355], ["Nb", 0.3247, 0.1972, 0.8286], ["N", 0.9507, 0.9065, 0.7975], ["Ti", 0.3232, 0.3221, 0.6729], ["O", 0.8402, 0.0438, 0.6949], ["Nb", 0.0485, 0.079, 0.7756], ["O", 0.5272, 0.2331, 0.9082], ["O", 0.0424, 0.9891, 0.9623], ["O", 0.4828, 0.7118, 0.7564], ["Nb", 0.6831, 0.6789, 0.9366], ["O", 0.1274, 0.7816, 0.9622], ["Nb", 0.5026, 0.6615, 0.6754], ["Ti", 0.6399, 0.4064, 0.8299], ["O", 0.537, 0.5535, 0.9606], ["N", 0.6593, 0.3282, 0.8631], ["O", 0.6769, 0.7129, 0.7906], ["Nb", 0.1515, 0.3734, 0.8113], ["O", 0.6692, 0.1469, 0.6983], ["N", 0.9678, 0.1948, 0.7966], ["O", 0.8582, 0.9327, 0.8527], ["O", 0.6467, 0.3104, 0.6487], ["Nb", 0.5233, 0.3848, 0.888], ["Ti", 0.1653, 0.5476, 0.8743], ["Nb", 0.4924, 0.6936, 0.7972], ["O", 0.799, 0.6316, 0.746], ["Nb", 0.7869, 0.7737, 0.8249], ["O", 0.9953, 0.0127, 0.6479], ["Ti", 0.939, 0.553, 0.8229], ["Ti", 0.046, 0.5586, 0.7629], ["N", 0.3466, 0.6954, 0.876], ["O", 0.5247, 0.0118, 0.9644], ["O", 0.6513, 0.6698, 0.6987], ["O", 0.5137, 0.8378, 0.6927], ["O", 0.2636, 0.3335, 0.7481], ["O", 0.0471, 0.5893, 0.8539], ["N", 0.3425, 0.1682, 0.9601]]}, "definitions": "The barrier for holes is the channel's valence edge less the insulator's, and that for electrons is the insulator's conduction edge less the channel's. By our own rule, the glass's valence edge passes over one filled level for every 20 anions, which in oxides usually puts it 0.2 to 0.7 eV under the highest, and with nitrogen can put it further. Its conduction edge passes over up to as many empty levels that are spread over fewer than ten atoms.", "run_times": ["r²SCAN and HSE06 on the channel's crystal (4 atoms): 11 s on 16 vCPUs (Intel Xeon).", "melt, quench and vibrations of the glass with PET-MAD, 6 runs (106 atoms): 2,206 to 2,935 s each on 4 vCPUs (AMD EPYC).", "r²SCAN relaxation of the glass in the DFT code, with no result: 943 s on 16 vCPUs (Intel Xeon).", "r²SCAN relaxation of the glass in the DFT code, 5 runs (106 atoms): 494 to 1,170 s each on 16 vCPUs (Intel Xeon).", "levels of the glass in the DFT code, once with HSE06 and twice with dielectric-dependent PBE0, 5 runs (106 atoms): 465 to 590 s each on 16 vCPUs (Intel Xeon).", "melt and quench of the insulator on the channel with PET-MAD, 10 runs (288 atoms): 866 to 2,618 s each on 16 vCPUs (AMD EPYC, Intel Xeon).", "r²SCAN relaxation of the stack in the DFT code, 10 runs (378 atoms): 513 to 1,168 s each on 16 vCPUs (Intel Xeon)."]}